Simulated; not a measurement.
{"formula": "Cu2ZnSnSeS3", "space_group": "P1", "property": "Seebeck coefficient against doping and temperature", "of": {"carriers": "electrons"}, "method": {"name": "Boltzmann equation at a constant relaxation time, on HSE06's bands with spin–orbit coupling, as our own script fitted them to its levels and r²SCAN's", "program": "The DFT code and BoltzTraP2 26.3.1", "known_error": "In our tests on 16 doped crystals with gaps under 1 eV in r²SCAN, it missed 66 measured coefficients by 20 μV/K in the median, and nine in ten by under 70."}, "notes": ["BoltzTraP2 interpolated the bands from 681 k-points that symmetry leaves distinct, and misses further points near the edges by about 2 meV.", "Each mass is that of one parabolic band with as many electrons and the same conductivity or Seebeck coefficient.", "The values without an axis are for grains of all orientations side by side. In so low a symmetry the axes are the conductivity's principal ones, which are found anew at each doping and temperature.", "While one sign of carrier conducts, the coefficient depends on how the relaxation time changes with energy, and not on its length. The second set of values has scattering in proportion to the density of states, which in doped crystals missed measurements by more, nearly always falling short, and sometimes had the wrong sign.", "Doping only moves the Fermi level in the static crystal's bands, which is crude at 10²¹ per cm³. Phonon drag and polarons are left out, and whether the crystal can be so doped or so heated isn't calculated.", "The remaining notes are on the crystal's structure and ground state.", "r²SCAN puts Cu's and Ag's filled d levels too high, so such a compound's gap is typically 0.6 to 1.1 eV too narrow, and can close."], "caution": "Some of these results are doubtful; see the notes after them.", "structure": {"cell": {"a": 5.484, "b": 5.479, "c": 6.722, "alpha": 114.16, "beta": 114.22, "gamma": 89.84}, "sites": [["Cu", "1a", 0, 0, 0], ["Cu", "1a", 0.2061, 0.736, 0.4715], ["Zn", "1a", 0.4732, 0.5179, 0.9916], ["Sn", "1a", 0.7311, 0.2601, 0.4845], ["Se", "1a", 0.5979, 0.1151, 0.7468], ["S", "1a", 0.1143, 0.6496, 0.7428], ["S", "1a", 0.3364, 0.3847, 0.2277], ["S", "1a", 0.8604, 0.8702, 0.2272]], "relaxed_in": "r²SCAN", "starting_structure": "a calculated one from the Materials Project"}, "values": {"net_doping_per_cm3": [1e+18, 1e+19, 1e+20, 1e+21], "seebeck_coefficient_microvolt_per_K": {"300 K": [-263, -102, -34, null], "600 K": [-358, -176, -79, null], "900 K": [-430, -244, -126, null]}, "seebeck_coefficient_with_scattering_by_density_of_states_microvolt_per_K": {"300 K": [-209, -60, 14, null], "600 K": [-295, -116, 9, null], "900 K": [-350, -161, -12, null]}, "seebeck_coefficient_by_axis_microvolt_per_K": {"best conducting": {"300 K": [-263, -102, -35, null], "600 K": [-358, -177, -83, null], "900 K": [-432, -246, -135, null]}, "second": {"300 K": [-263, -102, -35, null], "600 K": [-359, -178, -83, null], "900 K": [-433, -248, -133, null]}, "third": {"300 K": [-263, -102, -31, null], "600 K": [-357, -175, -69, null], "900 K": [-424, -236, -105, null]}}, "conductivity_over_relaxation_time_1e18_per_ohm_m_s": {"300 K": [0.16, 1.4, 9.4, null], "600 K": [0.14, 1.3, 8.8, null], "900 K": [0.12, 1.1, 7.9, null]}, "conductivity_over_relaxation_time_by_axis_1e18_per_ohm_m_s": {"best conducting": {"300 K": [0.17, 1.5, 9.9, null], "600 K": [0.15, 1.4, 9.4, null], "900 K": [0.13, 1.2, 8.6, null]}, "second": {"300 K": [0.16, 1.5, 9.6, null], "600 K": [0.14, 1.3, 9.2, null], "900 K": [0.12, 1.2, 8.3, null]}, "third": {"300 K": [0.15, 1.4, 8.5, null], "600 K": [0.13, 1.2, 7.9, null], "900 K": [0.11, 1.0, 6.8, null]}}, "undoped_seebeck_coefficient_microvolt_per_K": {"600 K": -570, "900 K": -343}, "undoped_seebeck_coefficient_with_scattering_by_density_of_states_microvolt_per_K": {"600 K": -964, "900 K": -635}, "undoped_seebeck_coefficient_by_axis_microvolt_per_K": {"best conducting": {"600 K": -444, "900 K": -291}, "second": {"600 K": -667, "900 K": -396}, "third": {"600 K": -621, "900 K": -346}}, "undoped_conductivity_over_relaxation_time_1e18_per_ohm_m_s": {"600 K": 5.5e-05, "900 K": 0.0047}, "undoped_conductivity_over_relaxation_time_by_axis_1e18_per_ohm_m_s": {"best conducting": {"600 K": 6.1e-05, "900 K": 0.005}, "second": {"600 K": 5.4e-05, "900 K": 0.0046}, "third": {"600 K": 5.1e-05, "900 K": 0.0043}}, "undoped_carriers_of_each_sign_per_cm3": {"600 K": 310000000000000.0, "900 K": 3e+16}, "fermi_level_above_the_conduction_band_bottom_eV": {"300 K": [-0.01, 0.09, 0.35, null], "600 K": [-0.08, 0.06, 0.32, null], "900 K": [-0.19, 0.01, 0.28, null]}, "conductivity_mass_in_electron_masses": {"300 K": [0.18, 0.2, 0.3, null], "600 K": [0.2, 0.21, 0.32, null], "900 K": [0.24, 0.25, 0.36, null]}, "seebeck_mass_in_electron_masses": {"300 K": [0.16, 0.17, 0.24, null], "600 K": [0.17, 0.18, 0.29, null], "900 K": [0.2, 0.22, 0.34, null]}, "highest_power_factor_over_relaxation_time_1e10_W_per_m_K2_s": {"300 K": 3.6, "600 K": 12, "900 K": 22}, "doping_at_that_power_factor_per_cm3": {"300 K": 3e+20, "600 K": 4e+20, "900 K": 5e+20}, "seebeck_coefficient_at_that_power_factor_microvolt_per_K": {"300 K": -42, "600 K": -73, "900 K": -96}, "with_a_coefficient_of_at_least_100_microvolt_per_K": {"highest_power_factor_over_relaxation_time_1e10_W_per_m_K2_s": {"300 K": 1.5, "600 K": 4.3, "900 K": 21}, "doping_at_that_power_factor_per_cm3": {"300 K": 5e+18, "600 K": 3e+19, "900 K": 4e+20}, "seebeck_coefficient_at_that_power_factor_microvolt_per_K": {"300 K": -138, "600 K": -120, "900 K": -101}}, "gap_of_these_bands_eV": 1.16}, "ground_state": {"method": "r²SCAN", "program": "dft", "energy_above_hull_meV_per_atom": 13, "magnetic_order": "none"}, "notes_on_the_results": {"notes": ["The bands are r²SCAN's, corrected by a fit to HSE06's own levels at 48 k-points. Near the edges the fit misses a point that is left out of it by about 6 meV, on average.", "The bands have a gap of 1.16 eV, against a gap of 0.37 eV in r²SCAN with spin–orbit coupling.", "Within 0.3 eV of their bottom, the conduction bands have minima at Γ (one valley).", "The undoped values hang on the gap, and the coefficient above all on the assumption that electrons and holes have the same relaxation time. At 600 and 900 K they hold only for a perfect crystal, since a real one's defects can outnumber so few carriers. At 600 K the coefficient can be tens of μV/K off, since the sums count no state over 18 kT from the Fermi level. At 300 K the gap is too wide for the sums to give them.", "A null Seebeck coefficient at one doping is where the Fermi level would lie over 0.5 eV beyond the gap, which wasn't calculated.", "The highest power factor is sought among the dopings of 10¹⁷ to 10²¹ per cm³ that give the coefficient the carriers' own sign, and leave the Fermi level within 0.5 eV of the gap. At 300, 600 and 900 K it is still rising at one of those limits. At 300, 600 and 900 K its coefficient is under 100 μV/K in size, so the carriers' own conduction of heat would leave a poor thermoelectric."]}, "run_times": {"this_property": ["r²SCAN+SOC single point with band energies, 8 runs (8 atoms, 150 k-points): from 28 s (bands at 18 k-points) to 60 s (bands at 135 k-points) on 16 vCPUs (AMD EPYC), summing to 6.1 min.", "Gaussian-process model of a hybrid's correction to the bands, 3 runs: 4 to 6 s each on 4 vCPUs (Intel Xeon), summing to 15 s.", "HSE06+SOC single point with band energies, 2 runs (8 atoms, 3×3×3 k-mesh, light settings): 2.5 min (bands at 15 k-points) and 3.7 min (bands at 19 k-points) on 16 vCPUs (AMD EPYC).", "BoltzTraP2, band interpolation and Boltzmann transport (8 atoms, 10 bands, 681 irreducible k-points): 13 s on 4 vCPUs (Intel Xeon).", "BoltzTraP2, band interpolation and search for valleys (8 atoms, 10 bands, 681 irreducible k-points): 10 s on 4 vCPUs (Intel Xeon).", "Together these used 3.3 vCPU-hours."]}}